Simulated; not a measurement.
{"formula": "LaCe3Ac4N8", "space_group": "R-3m", "property": "electric field gradients and quadrupole couplings", "method": {"name": "r²SCAN", "program": "dft", "known_error": "In our tests on 74 crystals, none a known magnet or with a U, 83 quadrupole couplings lay typically 10% from the measured ones, but small ones can be far off, and in four salts with nearly degenerate d orbitals Fe's Mössbauer splittings were mostly 1.6 to 3 times too large."}, "notes": ["The gradients are for atoms at rest. Vzz is the tensor's principal value of largest size. A coupling is the size of eQVzz/h, for the isotope's tabulated quadrupole moment Q (Stone, IAEA, INDC(NDS)-0833, 2021). A site's number counts its element's sites in the structure's order.", "Spin–orbit coupling is left out, which can move the gradients at and beside Ce. In our tests it moved some heavy elements' by next to nothing, and Bi's in Bi₂Se₃ by over half.", "We haven't compared a gradient at Ac1 and Ac2 with measurement, so the known error doesn't cover it.", "The gradients are those of the magnetic state, whose order, uneven filling of the orbitals or slight distortion can give a site a gradient or an asymmetry that the structure's symmetry forbids. Where it makes a site's atoms differ, the largest is given. An NQR line leaves out the hyperfine field of that order, which would split it.", "The remaining notes are on the crystal's structure and ground state.", "r²SCAN leaves the 4f electron of trivalent Ce at the Fermi level, which can make an insulator a metal. A partly filled 4f shell has several states in r²SCAN, and a calculation can end in one that is up to 0.1 eV per atom above the lowest.", "r²SCAN can give a metal moments that are too large, or that the real one lacks, and can choose the wrong order."], "caution": "The crystal's structure or ground state is in some doubt; see the notes after the results.", "values": {"sites": {"La": {"Vzz_1e21_V_per_m2": 9.46, "asymmetry": 0.0, "isotope": "139La", "quadrupole_coupling_size_MHz": 47.1, "highest_NQR_line_MHz": 10.1}, "Ce": {"Vzz_1e21_V_per_m2": null}, "Ac1": {"Vzz_1e21_V_per_m2": -29.0, "asymmetry": 0.0}, "Ac2": {"Vzz_1e21_V_per_m2": -21.0, "asymmetry": 0.37}, "N1": {"Vzz_1e21_V_per_m2": 0.0}, "N2": {"Vzz_1e21_V_per_m2": -0.6, "asymmetry": 0.14, "Vzz_axis": "along its bonds to Ac and La", "isotope": "14N", "quadrupole_coupling_size_MHz": 0.298, "highest_NQR_line_MHz": 0.234}}}, "structure": {"cell": {"a": 7.501, "c": 18.507}, "sites": [["La", "3a", 0, 0, 0], ["Ce", "9e", 0.5, 0, 0], ["Ac", "3b", 0, 0, 0.5], ["Ac", "9d", 0.5, 0, 0.5], ["N", "6c", 0, 0, 0.2582], ["N", "18h", 0.1623, 0.8377, 0.591]], "relaxed_in": "r²SCAN", "starting_structure": "a calculated one from the Alexandria database"}, "ground_state": {"method": "r²SCAN", "program": "dft", "energy_above_hull_meV_per_atom": 33, "magnetic_order": "ferromagnetic", "kind_of_order_is_decided_in_this_method": false}, "notes_on_the_results": {"notes": ["In 10²¹ V/m², Vzz comes out as +6.61 (asymmetry 0.48) at Ce. That isn't given as a value, since the f shell may be partly filled, and this calculation can't be relied on for which of its orbitals are filled.", "By Löwdin's projections, N2's p orbital along the axis of Vzz holds 1.37 electrons, and the two across it 1.35 each on average. These counts move charge from anions to cations, so they compare only between sites with like neighbours, and to about 0.03 electron. In our tests an imbalance of under 0.2 electron followed the gradient poorly.", "At N1, Vzz is under 0.005 in size, and is counted as zero.", "At La, Ac1 and Ac2, a coarser mesh of k-points may change the gradient by up to a quarter, or by 0.04 × 10²¹ V/m² where it is small.", "The remaining notes are on the crystal's structure and ground state.", "The magnetic order is undecided, since the lowest states are too close to rank with confidence."]}, "run_times": {"this_property": ["r²SCAN single point with electric field gradients, 2 runs (16 atoms, spin-polarised): 2.2 min (7×7×7 k-mesh) and 2.2 min (9×9×9 k-mesh) on 16 vCPUs (Intel Xeon).", "r²SCAN single point (16 atoms, 784 k-points, spin-polarised): 3.1 min on 16 vCPUs (Intel Xeon).", "Together these used 2.0 vCPU-hours."]}}